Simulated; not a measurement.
{"formula": "CsB9H14", "space_group": "P-1", "property": "refractive index and optical absorption", "method": {"name": "r²SCAN by independent particles, moved to HSE06's gap, without excitons, local fields, phonons or spin–orbit coupling", "program": "dft", "known_error": "In our tests on 54 crystals with direct gaps over 1.2 eV, it missed the refractive index measured below the gap by 3% on average, while Abbe numbers were about a quarter too high, and absorption near the edge was often only half the measured."}, "notes": ["Coordinates of k are in the reciprocal axes of the conventional cell.", "The remaining notes are on the crystal's structure and ground state.", "The gap in r²SCAN is typically 20 to 30% too narrow, by our tests."], "caution": "Some of these results are doubtful; see the notes after them.", "values": {"refractive_index_at_long_wavelengths": 1.75, "electronic_permittivity": 3.07, "refractive_index_at_589_nm": 1.78, "refractive_index_at_589_nm_by_polarisation": {"at 17° from a": 1.73, "at 20° from b": 1.8, "at 23° from c": 1.83}, "birefringence_at_long_wavelengths": 0.082, "birefringence_at_589_nm": 0.1, "abbe_number": 32, "onset_of_direct_absorption_at_1_per_μm_eV": 4.74, "onset_above_band_gap_eV": 0.02, "onset_of_direct_absorption_at_10_per_μm_eV": 4.76, "direct_absorption_at_589_nm_per_μm": 0, "efficiency_of_an_ideal_solar_cell_0.5_μm_thick_by_direct_absorption_percent": 0.0}, "structure": {"cell": {"a": 5.717, "b": 8.786, "c": 9.808, "alpha": 87.53, "beta": 83.55, "gamma": 81.73}, "sites": [["Cs", "2i", 0.0887, 0.2814, 0.2844], ["B", "2i", 0.1127, 0.1405, 0.7712], ["B", "2i", 0.1391, 0.3148, 0.8521], ["B", "2i", 0.177, 0.3044, 0.6691], ["B", "2i", 0.2571, 0.1292, 0.9183], ["B", "2i", 0.2838, 0.1142, 0.6148], ["B", "2i", 0.3508, 0.9951, 0.7698], ["B", "2i", 0.3819, 0.3851, 0.7531], ["B", "2i", 0.4062, 0.296, 0.9179], ["B", "2i", 0.4655, 0.2757, 0.5813], ["H", "2i", 0.0305, 0.6058, 0.0946], ["H", "2i", 0.0782, 0.9013, 0.2215], ["H", "2i", 0.1806, 0.0809, 1.0268], ["H", "2i", 0.0342, 0.3855, 0.6084], ["H", "2i", 0.199, 0.0683, 0.5213], ["H", "2i", 0.2959, 0.8679, 0.785], ["H", "2i", 0.3385, 0.7318, 0.3821], ["H", "2i", 0.4505, 0.3592, 0.0145], ["H", "2i", 0.4166, 0.5158, 0.7409], ["H", "2i", 0.4303, 0.688, 0.1827], ["H", "2i", 0.4604, 0.3369, 0.4699], ["H", "2i", 0.4401, 0.0028, 0.2321], ["H", "2i", 0.5081, 0.1192, 0.5806], ["H", "2i", 0.482, 0.1473, 0.9281]], "relaxed_in": "r²SCAN", "starting_structure": "a measured one from the Crystallography Open Database"}, "ground_state": {"method": "r²SCAN", "program": "dft", "energy_above_hull_meV_per_atom": 71, "magnetic_order": "none"}, "notes_on_the_results": {"notes": ["Every transition is moved up by 0.65 eV, which makes the least direct gap 4.74 eV, as in HSE06. That is also its band gap, to within 0.02 eV.", "The transition across r²SCAN's least direct gap, at the zone-boundary point k = (0.5, 0.5, 0), is weak: its Kane energy 2|p|²/m is 0.49 eV, as a mean over polarisations. That is summed over the 2 transitions within about 0.03 eV of the lowest. The first transition at that point whose mean Kane energy is 1 eV or more lies 1.23 eV higher. But absorption is strong just above that gap, so the transition across the least direct gap doesn't describe the edge.", "Some polarisation reaches 1 per μm at 4.74 eV, but from 5.40 to 5.86 eV none does, and only at 5.97 eV do they all. The first polarisation lies at 28° from c and the last at 32° from a, 44° apart. In between, the strongest absorption falls back to 0.00 per μm, at 5.52 eV.", "Up to 12 eV, the mean ε₂, smoothed, has 5 peaks, of which the lowest in energy and the most prominent are 1.6 at 5.0 eV, 2.1 at 6.1 eV, 2.0 at 6.5 eV and 4.6 at 10.3 eV.", "A weaker band lies below the main absorption, and the onset at 1 per μm may be either's.", "The onsets share the error of HSE06's gap. In our tests on crystals other than halides to which it gave 4 to 6 eV, HSE06 missed 14 measured band gaps by 0.4 eV on average, nearly always too narrow, and 28 edges of absorption by as much, either way."]}, "run_times": {"this_property": ["HSE06 single point with band energies (48 atoms, 12 k-points, bands at 6 k-points): 30 s on 16 vCPUs (AMD EPYC).", "r²SCAN single point with independent-particle optics, 2 runs (48 atoms, 40 k-points): 13 s (1 k-point for the optics, 73 empty bands) and 3.2 min (117 empty bands) on 16 vCPUs (AMD EPYC).", "Together these used 62 vCPU-minutes."]}}